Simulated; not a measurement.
{"formula": "SrMg2MoN4", "space_group": "Pmn2_1", "property": "refractive index and optical absorption", "method": {"name": "r²SCAN by independent particles, moved to HSE06's gap, without excitons, local fields, phonons or spin–orbit coupling", "program": "dft", "known_error": "In our tests on 54 crystals with direct gaps over 1.2 eV, it missed the refractive index measured below the gap by 3% on average, while Abbe numbers were about a quarter too high, and absorption near the edge was often only half the measured."}, "notes": ["The onsets share the error of HSE06's gap. In our tests on 150 semiconductors to which it gave 1 to 4 eV, HSE06 missed the measured gap by 0.3 eV on average, and was up to about 1 eV too narrow in ionic ones.", "Coordinates of k are in the reciprocal axes of the conventional cell.", "The remaining notes are on the crystal's structure and ground state.", "The gap in r²SCAN is typically 20 to 30% too narrow, by our tests."], "values": {"refractive_index_at_long_wavelengths": 2.29, "electronic_permittivity": 5.23, "refractive_index_at_589_nm": 2.39, "refractive_index_at_589_nm_by_polarisation": {"along a": 2.39, "along b": 2.38, "along c": 2.39}, "birefringence_at_long_wavelengths": 0.014, "birefringence_at_589_nm": 0.014, "abbe_number": 17, "onset_of_direct_absorption_at_1_per_μm_eV": 4.17, "onset_above_band_gap_eV": 0.2, "onset_of_direct_absorption_at_10_per_μm_eV": 4.26, "direct_absorption_at_589_nm_per_μm": 0, "efficiency_of_an_ideal_solar_cell_0.5_μm_thick_by_direct_absorption_percent": 0.0}, "structure": {"cell": {"a": 7.458, "b": 5.736, "c": 5.467}, "sites": [["Sr", "2a", 0, 0.1821, 0], ["Mg", "4b", 0.2467, 0.3286, 0.4843], ["Mo", "2a", 0, 0.8035, 0.4766], ["N", "2a", 0, 0.1313, 0.5218], ["N", "2a", 0, 0.7565, 0.1394], ["N", "4b", 0.2009, 0.6647, 0.6103]], "relaxed_in": "r²SCAN", "starting_structure": "a calculated one from the Alexandria database"}, "ground_state": {"method": "r²SCAN", "program": "dft", "energy_above_hull_meV_per_atom": 25, "magnetic_order": "none"}, "notes_on_the_results": {"notes": ["Every transition is moved up by 0.79 eV, which makes the least direct gap 4.17 eV, as in HSE06. The band gap in HSE06 is 3.97 eV, and without phonons nothing is absorbed between the two.", "The transition across r²SCAN's least direct gap, at a point near k = (0, 0.5, 0.36), is weak: its Kane energy 2|p|²/m is 0.18 eV, as a mean over polarisations (0.00 along a, 0.00 along b and 0.53 along c). The first transition at that point whose mean Kane energy is 1 eV or more lies 0.11 eV higher. But absorption is strong just above that gap, so the transition across the least direct gap doesn't describe the edge.", "The polarisations' onsets lie close together: their spread, from where one reaches 1 per μm to where all do, is 0.02 eV.", "Up to 11 eV, the mean ε₂, smoothed, has peaks of 6.6 at 5.1 eV, 6.5 at 6.4 eV and 8.9 at 7.5 eV."]}, "run_times": {"this_property": ["HSE06 single point with band energies (16 atoms, 24 k-points, bands at 10 k-points): 35 s on 16 vCPUs (AMD EPYC).", "r²SCAN single point with independent-particle optics, 2 runs (16 atoms, 72 k-points): 25 s (1 k-point for the optics, 46 empty bands) and 5.9 min (70 empty bands) on 4 vCPUs (AMD EPYC).", "Together these used 34 vCPU-minutes."]}}